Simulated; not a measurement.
{"formula": "Ca5SeS4", "space_group": "C2/m", "property": "dielectric response", "method": {"name": "r²SCAN perturbation theory, at 0 K", "program": "dft", "known_error": "In our tests against measurements, in r²SCAN, electronic permittivities of main-group and closed-shell compounds were typically 4% too high (65 crystals), and static ones under 20 were 4% off (85, mostly measured at room temperature)."}, "notes": ["The indices and the reflectance, at normal incidence, hold well below the gap and above the vibrations, and the polarisability is by Clausius and Mossotti's relation. A single permittivity is a mean over directions, and the single index and the reflectance follow from the mean electronic permittivity. The principal indices are listed lowest first, and the birefringence is their spread.", "Tensors have x along a and y in the plane of a and b, and a Born tensor is that of the atom at its site's listed position, with a row for each direction of the field. An element's sites are numbered in the structure's order.", "The listed frequencies are harmonic, at Γ and transverse, with each degenerate set given once. Stability away from Γ wasn't calculated.", "The remaining notes are on the crystal's structure and ground state.", "The gap in r²SCAN is typically 20 to 30% too narrow, by our tests."], "caution": "Some of these results are doubtful; see the notes after them.", "values": {"static_permittivity": 10.9, "electronic_permittivity": 4.69, "ionic_permittivity": 6.25, "refractive_index": 2.17, "principal_refractive_indices": [2.165, 2.166, 2.167], "birefringence": 0.002, "reflectance_below_the_gap": 0.136, "electronic_polarisability_Å3_per_formula_unit": 31.2, "static_permittivity_tensor": [[10.9, 0, 0], [0, 10.9, 0], [0, 0, 11.0]], "electronic_permittivity_tensor": [[4.69, 0, 0], [0, 4.7, 0], [0, 0, 4.69]], "born_charges_e": [{"site": "Ca1", "mean": 2.35, "tensor": [[2.34, 0, -0.01], [0, 2.34, 0], [-0.01, 0, 2.36]]}, {"site": "Ca2", "mean": 2.33, "tensor": [[2.32, 0, 0.03], [0, 2.31, 0], [0.03, 0, 2.37]]}, {"site": "Ca3", "mean": 2.32, "tensor": [[2.34, 0, -0.03], [0, 2.34, 0], [-0.03, 0, 2.27]]}, {"site": "Se", "mean": -2.22, "tensor": [[-2.22, 0, 0.01], [0, -2.23, 0], [0.02, 0, -2.2]]}, {"site": "S1", "mean": -2.36, "tensor": [[-2.37, 0, 0.01], [0, -2.37, 0], [0.01, 0, -2.34]]}, {"site": "S2", "mean": -2.35, "tensor": [[-2.34, 0, -0.01], [0, -2.34, 0], [-0.02, 0, -2.38]]}], "infrared_active_frequencies_cm-1": [106, 123, 137, 152, 172, 177, 185, 207, 216, 219, 223, 223, 237, 251, 270], "permittivity_that_each_adds": [0.04, 0.05, 0.11, 0.04, 0.04, 0.15, 0.1, 0.24, 0.28, 1.54, 1.57, 1.67, 0.19, 0.13, 0.08], "other_optical_frequencies_cm-1": [121, 140, 160, 164, 199, 205, 214, 223, 223, 244, 258, 280], "highest_polar_longitudinal_frequency_cm-1": 338}, "structure": {"cell": {"a": 13.471, "b": 4.06, "c": 9.952, "beta": 119.5}, "sites": [["Ca", "2a", 0, 0, 0], ["Ca", "4i", 0.2022, 0, 0.805], ["Ca", "4i", 0.3968, 0, 0.6038], ["Se", "2c", 0, 0, 0.5], ["S", "4i", 0.2004, 0, 0.298], ["S", "4i", 0.4006, 0, 0.0993]], "relaxed_in": "r²SCAN", "starting_structure": "a calculated one from the Alexandria database"}, "ground_state": {"method": "r²SCAN", "program": "dft", "energy_above_hull_meV_per_atom": 6, "magnetic_order": "none"}, "notes_on_the_results": {"notes": ["The k-mesh may be coarse for the vibrations. It wasn't refined further, since a small error in their forces would change the static permittivity by under 4%.", "Of the 6.25 that the ions add to the mean permittivity, 1.67 comes from the vibration at 223 cm⁻¹ (kinetic energy 57% S and 41% Ca), 1.57 from that at 223 cm⁻¹ (56% S and 44% Ca) and 1.54 from that at 219 cm⁻¹ (61% S and 37% Ca). The lowest vibration that adds 0.1 or more is at 137 cm⁻¹ (46% Se, 44% Ca and 10% S), and adds 0.11. The polar vibrations' mean frequency, weighted by what each adds and taken over inverse squares, is 216 cm⁻¹.", "The lowest optical vibration's kinetic energy is 43% Se, 41% Ca and 16% S, and the highest one's 62% S and 38% Ca.", "The structure's symmetry forbids piezoelectricity."]}, "run_times": {"this_property": ["r²SCAN DFPT Γ-point phonons, permittivity and Born charges with their ground state (10 atoms, 48 k-points, further k-points of its own for the field's response): 38 s on 16 vCPUs (AMD EPYC)."]}}